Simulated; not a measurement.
{"formula": "Ba3In2Ge2", "space_group": "Immm", "property": "Bader charges", "method": {"name": "r²SCAN, with Bader's analysis of the density", "program": "our DFT code", "known_error": "In our tests on over 100 crystals, our DFT code's and VASP's mean charges of an element differed by 0.01 e in the median, and by about 0.3 e at most, in perchlorates, where our DFT code's match a calculation with all the electrons."}, "notes": ["A Bader charge is not an oxidation state: in a salt it's usually smaller, and in an alloy it also counts how the atoms share the space.", "Our own script averages the atoms' charges, and gives any maximum of the density on a bond between two like atoms of a non-metal or metalloid to those atoms.", "Electrons between the atoms, as in an electride, count as an atom's unless the density has a maximum there."], "structure": {"cell": {"a": 4.515, "b": 5.177, "c": 20.756}, "sites": [["Ba", "2a", 0, 0, 0], ["Ba", "4j", 0.5, 0, 0.1854], ["In", "4i", 0, 0, 0.4324], ["Ge", "4j", 0.5, 0, 0.3574]], "relaxed_in": "r²SCAN", "starting_structure": "a calculated one from the Alexandria database"}, "values": {"mean_charges_e": {"Ba": 1.2, "In": -0.44, "Ge": -1.36}, "mean_basin_volumes_Å3": {"Ba": 32.0, "In": 32.6, "Ge": 40.7}}, "ground_state": {"method": "r²SCAN", "program": "our DFT code", "energy_above_hull_meV_per_atom": 32, "magnetic_order": "none"}, "run_times": {"this_property": ["Our DFT code, r²SCAN single point with Bader charges (7 atoms, 392 k-points): 24 s on 4 vCPUs (AMD EPYC)."]}}